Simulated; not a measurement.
{"formula": "W3MoCr4", "space_group": "P4/mmm", "property": "Bader charges", "method": {"name": "r²SCAN, with Bader's analysis of the density", "program": "our DFT code", "known_error": "In our tests on over 100 crystals, our DFT code's and VASP's mean charges of an element differed by 0.01 e in the median, and by about 0.3 e at most, in perchlorates, where our DFT code's match a calculation with all the electrons."}, "notes": ["A Bader charge is not an oxidation state: in a salt it's usually smaller, and in an alloy it also counts how the atoms share the space.", "Our own script averages the atoms' charges, and gives any maximum of the density on a bond between two like atoms of a non-metal or metalloid to those atoms.", "Electrons between the atoms, as in an electride, count as an atom's unless the density has a maximum there.", "The values leave out spin–orbit coupling.", "The remaining notes are on the crystal's structure and ground state.", "r²SCAN puts the magnetic metals Cr, Fe and Co too low in energy beside many of their compounds, so one that has been made can seem unstable, most of all where that element is among its competing phases."], "caution": "The crystal's structure or ground state is in some doubt; see the notes after the results.", "values": {"mean_charges_e": {"W": -0.26, "Mo": -0.13, "Cr": 0.23}, "mean_basin_volumes_Å3": {"W": 16.7, "Mo": 15.7, "Cr": 10.9}}, "structure": {"cell": {"a": 3.009, "c": 12.046}, "sites": [["W", "1a", 0, 0, 0], ["W", "2g", 0, 0, 0.2501], ["Mo", "1b", 0, 0, 0.5], ["Cr", "2h", 0.5, 0.5, 0.125], ["Cr", "2h", 0.5, 0.5, 0.3754]], "relaxed_in": "r²SCAN", "starting_structure": "a calculated one from the Alexandria database"}, "ground_state": {"method": "r²SCAN", "program": "our DFT code", "energy_above_hull_meV_per_atom": 157, "magnetic_order": "ferrimagnetic", "kind_of_order_is_decided_in_this_method": false}, "notes_on_the_results": {"notes": ["The remaining notes are on the crystal's structure and ground state.", "The magnetic order is undecided, since the lowest states are too close to rank with confidence. DFT often gives a metal weak moments that the real one lacks, so this one's may not be real."]}, "run_times": {"this_property": ["Our DFT code, r²SCAN single point with Bader charges (8 atoms, 768 k-points, spin-polarised): 92 s on 4 vCPUs (AMD EPYC)."]}}